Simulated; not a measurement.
{"formula": "TlAlSiO4", "space_group": "Pnma", "property": "point defect", "of": {"defect": "Si vacancy"}, "method": {"name": "r²SCAN supercell at one k-point, searched from several starting structures in PBEsol, corrected for its size, and set against HSE06's band edges", "program": "VASP 6.6.1, with our DFT code for the band edges and the permittivity, and pydefect 0.10.1 for the correction"}, "notes": ["Charges from +4 to −4 were calculated, in a supercell of 56 atoms whose images lie 9.8 Å apart. There, at one mean-value k-point, away from Γ, VASP relaxed 31 defect structures with PBEsol, and then, with r²SCAN, the best at each charge that the defect held. A relaxation stops, often at its first step in the second functional, once it is predicted to gain under 4 meV more in the first or 8 meV in the second, and that gain is counted. One that runs out of steps may have up to 50 meV left. The size correction (after Kumagai and Oba) uses a static permittivity of 10 to 23 by axis.", "The band edges are HSE06's, by our DFT code, 4.8 eV apart. Aligned by the mean electrostatic potential, HSE06's valence-band top lies 0.66 eV below r²SCAN's, and its conduction-band bottom 0.21 eV above r²SCAN's, whose gap is 3.95 eV with the supercell's settings. These values leave out spin–orbit coupling, which narrows the ground state's gap by 0.22 eV. Unless it is said below, a deep level stays put while those edges move, so its depth changes by that edge's shift.", "Only the nearest neighbours are listed, so longer bonds may be left out.", "The remaining notes are on the crystal's structure and ground state.", "The gap in r²SCAN is typically 20 to 30% too narrow, by our tests.", "With spin–orbit coupling a gap in r²SCAN is usually too narrow, so it needn't be nearer the real one than the gap without."], "caution": "Some of these results are doubtful; see the notes after them.", "values": {"stable_charges": null, "transition_levels": null, "formation_energy_with_fermi_level_at_valence_band_top_eV": null, "formation_energy_with_fermi_level_in_mid_gap_eV": null}, "structure": {"cell": {"a": 8.198, "b": 5.408, "c": 9.51}, "sites": [["Tl", "4c", 0.009, 0.25, 0.1834], ["Al", "4c", 0.3079, 0.25, 0.9124], ["Si", "4c", 0.2087, 0.25, 0.5731], ["O", "4c", 0.0148, 0.25, 0.562], ["O", "4c", 0.269, 0.25, 0.734], ["O", "8d", 0.2146, 0.5075, 0.9932]], "relaxed_in": "r²SCAN", "starting_structure": "a measured one from the Crystallography Open Database"}, "ground_state": {"method": "r²SCAN", "program": "our DFT code", "energy_above_hull_meV_per_atom": 0, "magnetic_order": "none"}, "notes_on_the_results": {"notes": ["The defect's levels aren't settled, since at a charge of +4, +2, 0, −1, −2 and −4 the whole cell rearranged. Started from the same rearrangement, the perfect supercell gains nothing that matters in PBEsol, so the rearrangement is the defect's own, and reaches too far for this cell.", "The study goes on without counting those runs of the defect, so none of the numbers below is settled. That leaves no calculated state at a charge of +4, −1, −2 and −4, though one there may be stable. It may lie far lower, so any formation energy below may be far too high, and any charge beyond those that were calculated is a guess. As the Fermi level rises through the gap, the defect's charge goes from +3 to +1, then 0. (+3/+1) lies 0.86 eV above the valence-band top and 3.96 eV below the conduction-band bottom. It takes more than one electron at once (negative U), and there the charge +2 lies 0.37 eV higher. (+1/0) lies 1.74 eV above the valence-band top and 3.09 eV below the conduction-band bottom.", "At a charge of 0, one O atom nearby moves 1.6 Å, into the empty site, and then has 2 O at 1.46 Å. At a charge of +1, with one unpaired electron and 57% of the atoms' spin on one O and one Tl, one O atom nearby moves 1.6 Å, into the empty site, and then has 2 O at 1.43 Å. At a charge of +3, with one unpaired electron and 72% of the atoms' spin on two O, one O atom nearby moves 1.8 Å, into the empty site, and then has 2 O at 1.33 to 1.40 Å, while one other O atom moves 0.9 Å.", "Formation energy, not settled: 6.97 eV with the Fermi level in mid-gap (3.52 eV at the valence-band top and 6.97 eV at the conduction-band bottom), under the conditions of growth that favour the defect most, with a chemical potential, counted from the element at 0 K, of −7.44 eV for Si, in equilibrium with O₂ gas at 1000 K and 1 bar, solid Al₂O₃ from the Materials Project and solid Tl₆Si₂O₇ from the Materials Project. Under the conditions that favour it least, it costs 4.54 eV more.", "At a charge of +1 the defect can capture an electron from the conduction-band bottom, which frees 3.09 eV. Its luminescence isn't settled, since its levels aren't, so these numbers are only for information. The atoms then move, by 5.5 amu^½ Å in mass-weighted distance, and give 0.89 eV to phonons, so the emission peaks at 2.20 eV. Of that relaxation, 0.49 eV is the correction for the cell's size, mostly for the ions' polarisation beyond it. The motion and its forces are only those within the cell. By the forces that set off that motion, the phonons' mean energy is 58 meV, and so the Huang–Rhys factor is 15. That makes the band 0.53 eV wide at half its height in the cold, and 0.59 eV at 300 K. The two states' parabolas cross 1.4 eV up, which is the classical barrier to capture without light. Any error in HSE06's gap passes into these energies.", "At a charge of +4, +3, +2, 0, −1, −2 and −4 at least one starting structure didn't settle, or rearranged the whole cell, and is left out. At a charge of −2 or above, the vacancy's holes can bond the anions around it in many ways. So further starting structures brought those anions together, or moved one towards the empty site. The most promising new structures, if any, were also relaxed in r²SCAN, and count where it finds them clearly lower. A still lower one isn't ruled out.", "These further numbers aren't settled. States at a charge of +4, +2, 0, −1, −2 and −4 aren't counted, since the whole cell rearranged. If they are counted, then by r²SCAN's own states, at +4, +3, +2, +1, 0, −1, −2 and −4, (+3/+2) lies 0.19 eV above the valence-band top, (+2/0) lies 1.12 eV above the valence-band top, (0/−2) lies 1.16 eV above the valence-band top, (−2/−4) lies 0.74 eV below the conduction-band bottom, the uncounted state at a charge of +4 misses being stable by 0.77 eV and the uncounted state at a charge of −1 misses being stable by 2.80 eV. A carrier in a wide orbital is counted from its band edge there, and moves with it from r²SCAN to HSE06. The energy of so spread a hole depends on the cell. At its one k-point, the perfect crystal's highest filled level lies 0.09 eV below the valence-band top. The formation energy in mid-gap is then 3.46 eV, under the conditions of growth that favour the defect most.", "The remaining notes are on the crystal's structure and ground state.", "The crystal's relaxation began in space group P2_1/c with 28 atoms in the primitive cell, and ended within 0.03 Å of the higher symmetry of space group Pnma.", "Learned potentials relaxed some other structures of this formula and put them higher, and DFT didn't calculate them, so one may still be lower."], "on_the_method": {"known_error": "This sort of defect wasn't checked systematically, but donors' levels deeper than 0.1 eV were 0.4 eV from measured ones on average, and anion vacancies' 0.6 eV; formation energies were 0.5 eV off for Schottky and Frenkel pairs, nearly all in halides, and a like calculation of neutral oxygen vacancies was 0.8 eV off."}}, "run_times": {"this_property": ["Our DFT code, r²SCAN single point (28 atoms, 24 k-points): 19 s on 4 vCPUs (Intel Xeon).", "Our DFT code, r²SCAN single point (28 atoms, 90 k-points): 19 s on 16 vCPUs (Intel Xeon).", "Our DFT code, HSE06 single point (28 atoms, 18 k-points): 2.0 min on 16 vCPUs (Intel Xeon).", "Our DFT code, r²SCAN single point with band energies (28 atoms, 54 k-points, bands at 4 k-points): 13 s on 16 vCPUs (Intel Xeon).", "Our DFT code, r²SCAN DFPT Γ-point phonons, permittivity and Born charges with their ground state (28 atoms, 24 k-points, further k-points of its own for the field's response): 62 s on 16 vCPUs (AMD EPYC).", "pydefect, finite-size charge corrections, 35 runs: 1 to 5 s each on 4 vCPUs, summing to 96 s.", "Its runs, timed or not, include those on the perfect crystal, and any on an element, but not those behind its hull of competing phases."]}}